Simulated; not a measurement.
{"formula": "K2LiGaF6", "space_group": "Fm-3m", "property": "point defect", "of": {"defect": "O on F's site"}, "method": {"name": "HSE06 supercell at one k-point, with the atoms held where r²SCAN left them after a search in PBEsol, and corrected for its size", "program": "VASP 6.6.1, with our DFT code for the band gap and the permittivities, and pydefect 0.10.1 for the correction"}, "notes": ["Charges from +1 to −1 were calculated, in a supercell of 60 atoms whose images lie 9.7 Å apart. There, at one mean-value k-point, away from Γ, VASP relaxed ten defect structures with PBEsol, and then, with r²SCAN, the best at each charge that the defect held. A relaxation stops, often at its first step in the second functional, once it is predicted to gain under 4 meV more in the first or 8 meV in the second, and that gain is counted. One that runs out of steps may have up to 50 meV left. The size correction (after Kumagai and Oba) uses a static permittivity of 7.3.", "Each charge's spin was chosen at a k-point that splits degenerate levels, and in PBEsol unless another came close there, so a higher one may be the true one. Only the nearest neighbours are listed, so longer bonds may be left out.", "The remaining notes are on the crystal's structure and ground state.", "The gap of a halide in r²SCAN is typically 25 to 35% too narrow, by our tests."], "caution": "Some of these results are doubtful; see the notes after them.", "values": {"host_band_gap_eV": 9.03, "stable_charges": [1, 0, -1], "transition_levels": [{"charges": "+1/0", "above_valence_band_eV": 1.67, "below_conduction_band_eV": 7.36}, {"charges": "0/-1", "above_valence_band_eV": 4.6, "below_conduction_band_eV": 4.43}]}, "structure": {"cell": {"a": 7.926}, "sites": [["K", "8c", 0.25, 0.25, 0.25], ["Li", "4a", 0, 0, 0], ["Ga", "4b", 0.5, 0.5, 0.5], ["F", "24e", 0.2604, 0, 0]], "relaxed_in": "r²SCAN", "starting_structure": "a calculated one from the Materials Project"}, "ground_state": {"method": "r²SCAN", "program": "our DFT code", "energy_above_hull_meV_per_atom": 0, "magnetic_order": "none"}, "notes_on_the_results": {"notes": ["VASP then ran HSE06 on three of the defect's structures and on the perfect cell, with the atoms held. Those are the states that were stable in r²SCAN or might become so, and the hybrid hasn't tested any other charge. The valence-band top is the perfect cell's highest level, moved by r²SCAN's step from its k-point to the true top, and the gap of 9.0 eV is HSE06's by our DFT code.", "As the Fermi level rises through the gap, the defect's charge goes from +1 to 0, then −1. (+1/0) lies 1.67 eV above the valence-band top and 7.36 eV below the conduction-band bottom. (0/−1) lies 4.60 eV above the valence-band top and 4.43 eV below the conduction-band bottom.", "Counting from the valence-band top, the study from r²SCAN's energies, in the same gap, has (+1/0) at 1.70 eV; (0/−1) at 4.59 eV.", "At a charge of −1, it has 1 Ga at 1.77 Å, 1 Li at 1.85 Å and 4 K at 2.73 Å, where F had 1 Ga at 1.90 Å, 1 Li at 2.06 Å and 4 K at 2.80 Å. At a charge of 0, with one unpaired electron and 91% of the atoms' spin on one O, it has 1 Ga at 1.92 Å, 1 Li at 2.06 Å and 4 K at 2.83 Å, where F had 1 Ga at 1.90 Å, 1 Li at 2.06 Å and 4 K at 2.80 Å. At a charge of +1, with two unpaired electrons and 89% of the atoms' spin on one O, it has 1 Li at 2.12 Å, 1 Ga at 2.14 Å and 4 K at 2.94 Å, where F had 1 Ga at 1.90 Å, 1 Li at 2.06 Å and 4 K at 2.80 Å.", "In the study in r²SCAN, the last hole at a charge of +1 is bound hardly more deeply, if at all, than one that traps itself in the perfect crystal, which gains 1.59 eV with its self-interaction avoided. So it may belong or pass to the host, and that charge may not be stable. HSE06 often makes so wide a gap too narrow, by a few tenths of an eV or, in the widest, by over 2 eV, so levels may lie further from one edge or both than is given, and one just inside the true gap may be missed."], "on_the_method": {"known_error": "Only two deep acceptors' levels were checked, which were 0.06 and 0.13 eV deeper than measured."}}, "run_times": {"this_property": ["Our DFT code, r²SCAN single point (10 atoms, 4×4×4 k-mesh): 4 s on 4 vCPUs (Intel Xeon 6975P-C).", "Our DFT code, HSE06 single point (10 atoms, 4×4×4 k-mesh): 14 s on 16 vCPUs (Intel Xeon).", "Our DFT code, r²SCAN single point with band energies (10 atoms, 5×5×5 k-mesh, bands at 4 k-points): 8 s on 4 vCPUs (Intel Xeon).", "Our DFT code, r²SCAN DFPT Γ-point phonons, permittivity and Born charges with their ground state (10 atoms, 4×4×4 k-mesh, further k-points of its own for the field's response): 56 s on 4 vCPUs (Intel Xeon).", "pydefect, finite-size charge corrections, 11 runs: 2 to 4 s each on 4 vCPUs, summing to 27 s.", "Its runs, timed or not, include those on the perfect crystal, and the semilocal search for the defect's structures."]}}